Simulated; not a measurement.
{"property": "core-level binding energies and their shifts (XPS)", "surface": "bare Ru(0001)", "species": "Zr(NMe2)4 (tetrakis(dimethylamido)zirconium), adsorbed whole. Its Zr is bonded to 1 Ru of the surface; 3 of its N are each bonded to 1 Ru of the surface.", "structure_from": "r²SCAN+rVV10 in our DFT code relaxed it, after a search with a learned potential. It's the lowest structure found in which the adsorbate stays whole, and its reactions, which may lead lower, weren't searched for. In that functional it lies at -4.10 eV from the clean slab and the free adsorbate.", "series": ["Core levels after adsorption of compounds of Zr on bare Ru(0001), changing the ligands", "Core levels after adsorption of the compounds M(NMe2)4 on bare Ru(0001), changing the central atom M", "Core levels after adsorption of Zr(NMe2)4 on the close-packed faces of bare metals, changing the metal", "Core levels after adsorption of Zr(NMe2)4 on the metals, nitrides and oxides that meet in selective deposition, changing the surface", "Core levels after adsorption of Zr(NMe2)4 on Ru(0001), changing how the surface is ended"], "slab": "The slab was cut from the bulk crystal, with 4 atomic layers. The lowest 2 are held at the bulk's places. Here its cell has 64 Ru, Zr, 8 C, 4 N and 24 H in all, on 1.01 nm², which makes 0.99 of the added species per nm².", "definition": "A binding energy is the energy that takes one electron out of that atom's core shell, with the other electrons relaxed and the nuclei held, as in the main line of an X-ray photoelectron spectrum (XPS). It counts from the Fermi level. For a shift from a gas, the clean face's work function is added. A shift is this line less the other, so that a positive one is a higher binding energy. Its initial-state part is the change in the depth of the shell's Kohn–Sham level without a hole, and its final-state part is the rest, which is negative where the hole is better screened. Satellites, multiplets and vibrations are left out.", "method": "Plane-wave PAW DFT in VASP 6.6.1, in r²SCAN, RPBE and PBEsol, all on that one structure, with a cutoff of 450 eV, real-space projectors, Gaussian smearing of 0.15 eV, a shifted 3×3 mesh, and the Coulomb kernel cut off across the vacuum. The PAW files are Ru, Zr_sv, C, N_GW and H. Each energy is the difference of two self-consistent total energies, with and without the hole (ΔSCF). The hole is spherical and has no spin, and the rest of the core is frozen. The runs have no spin. The electron goes to the Fermi level. Our own classical correction, for a charge and its mirror image with the calculated dipole, takes out the repulsion of the hole's periodic images. Charges are Bader's, from critic2, and count the hole's own. They're only a rough guide to a shift, since a hole makes its atom's basin swell, and the border between two atoms of one element moves easily. So a species' gain of Bader electrons overstates what the hole draws from the slab, most of all where its atom is bonded to the surface. A bond here is a distance within about 0.4 Å of the sum of two covalent radii.", "scale": "The calculation gives only differences, so each functional is made to match one measured line of each element, which no shift depends on: Zr 3d5/2 at 178.8 eV from the Fermi level in zirconium (as given by the X-Ray Data Booklet); N 1s at 405.52 eV in NH3 gas (as given by Jana and Herbert, 2023); C 1s at 290.84 eV in CH4 gas (as given by Wang and Chong, 2025); Ru 3d5/2 at 280 eV from the Fermi level in ruthenium (as given by the X-Ray Data Booklet).", "known_errors": "Our lab check was on faces of metals, clean and with atoms or small molecules. r²SCAN missed 19 measured shifts of the substrate's own top atoms by 0.07 eV on average, or 20% of their mean size (RPBE by 0.06 eV and PBEsol by 0.06 eV), and by 0.1 at most, and had the right sign in 15 of the 15 of 0.2 eV or more. It missed 34 binding energies by 0.20 eV on average, or 0.05% (RPBE by 0.26 eV and PBEsol by 0.27 eV), and by 0.7 at most. In a change of those from one species or surface to another it missed by 0.29 eV, or 23% of the changes' mean size. That met our own marks. It had no case like this one, with such a species on this sort of substrate, so these values' errors may be larger. A transition metal's own line in a compound is less sure: r²SCAN missed 6 measured shifts of Ti, Cr, Fe and Co between gases by 0.45 eV on average, or 18% (HSE06 by 0.30 eV). The scale of Zr is set in a metallic crystal, and carries over to other materials less well. On such scales r²SCAN's binding energies of gases were off from measurements by -0.1 to +0.1 eV for Sn, -1.2 to -0.3 eV for Ti, -1.1 to -0.3 eV for Cr, +0.3 to +0.4 eV for Fe and +0.2 to +0.9 eV for Co (at most 0.3%), and no other element was tested. A distance between such a line and another element's has that error too, and shifts between like compounds should be surer. On the molecules by which we chose the PAW files, r²SCAN's shifts differed on average from those of all-electron PySCF, whose whole core relaxes, by 0.05 eV for Zr (2%; 4 molecules; 0.05 eV in the final-state part alone), 0.04 eV for N (1%; 8 molecules; 0.02 eV in the final-state part alone), 0.05 eV for C (1%; 10 molecules; 0.03 eV in the final-state part alone) and 0.34 eV for Ru (5%; 3 molecules; 0.07 eV in the final-state part alone). In tests on Al, Cu or Ru, a line moved by 0.02 eV on average and 0.07 at most with the holes twice as far apart, at the same coverage (6 holes, in PBEsol); by 0.01 eV on average and 0.02 at most with a finer k-mesh (6 holes, in PBEsol); by 0.04 eV on average and 0.14 at most with a cutoff of 600 eV and exact projectors (6 holes, in r²SCAN). At the top of a tall species the holes' distance moved one by 0.11 eV. No thicker slab of a metal was tested. No shift of a surface species from a free molecule was checked against measurements, and such a one also has the error of the face's vacuum level. The lines are for this coverage, and include the field of the species in the other cells. In three PBEsol tests outside metals, a quarter of the coverage moved a line by 0.14 to 0.37 eV, or 14 to 27% of the species' change to the vacuum level. A line also depends on its structure: bonds 0.02 Å shorter moved one molecule's Hf 4f by 0.22 eV.", "substrate": {"about": "Its own lines are of a hole in a supercell of 96 atoms of the bulk crystal, at the slab's calculated lattice. The scales' crystals have lattices of their own, so even a pure metal's line can differ a little from the one that sets its scale.", "binding_energy_eV": {"Ru 3d5/2": {"r²SCAN": 279.99, "RPBE": 280.0, "PBEsol": 279.99}}, "clean_face's_work_function_eV": {"r²SCAN": 5.05, "RPBE": 4.87, "PBEsol": 5.17}, "work_function_with_the_species_in_r²SCAN_eV": 3.21}, "lines": [{"line": "Zr 3d5/2", "atom": "Zr1", "which_is": "Zr in Zr(NMe2)4, bonded to 4 N, and to Ru of the surface", "atoms_like_it_with_itself": 1, "bond_lengths_ang": {"N": [2.11, 2.16, 2.16, 2.17], "surface Ru": [2.86]}, "height_over_the_clean_face's_outermost_heavy_atom_ang": 2.5, "binding_energy_eV": {"r²SCAN": 179.91, "RPBE": 179.78, "PBEsol": 179.68}, "shifts": [{"from": "free Zr(NMe2)4's Zr bonded to 4 N", "eV": {"r²SCAN": -0.26, "RPBE": -0.38, "PBEsol": -0.08}, "initial-state_part_in_r²SCAN_eV": 2.15, "final-state_part_in_r²SCAN_eV": -2.41}], "in_r²SCAN": {"bader_charge_without_and_with_the_hole_e": [2.18, 1.92], "species'_gain_of_bader_electrons_with_the_hole": 1.02, "correction_for_the_hole's_images_already_included_eV": 0.0}}, {"line": "N 1s", "atom": "N2", "which_is": "N in Zr(NMe2)4, bonded to 2 C and Zr, and to Ru of the surface", "atoms_like_it_with_itself": 3, "bond_lengths_ang": {"C": [1.46, 1.46], "Zr": [2.16], "surface Ru": [2.22]}, "height_over_the_clean_face's_outermost_heavy_atom_ang": 2.3, "binding_energy_eV": {"r²SCAN": 398.61, "RPBE": 398.62, "PBEsol": 398.75}, "shifts": [{"from": "free Zr(NMe2)4's N bonded to 2 C and Zr", "eV": {"r²SCAN": 0.81, "RPBE": 0.69, "PBEsol": 0.91}, "initial-state_part_in_r²SCAN_eV": 3.04, "final-state_part_in_r²SCAN_eV": -2.23}], "in_r²SCAN": {"bader_charge_without_and_with_the_hole_e": [-1.22, -1.2], "species'_gain_of_bader_electrons_with_the_hole": 0.66, "range_of_the_like_atoms'_initial-state_shifts_from_this_one_eV": [0.0, 0.08], "correction_for_the_hole's_images_already_included_eV": -0.01}}, {"line": "C 1s", "atom": "C3", "which_is": "C in Zr(NMe2)4, bonded to 3 H and N", "atoms_like_it_with_itself": 8, "bond_lengths_ang": {"H": [1.09, 1.1, 1.11], "N": [1.46]}, "height_over_the_clean_face's_outermost_heavy_atom_ang": 2.8, "binding_energy_eV": {"r²SCAN": 285.48, "RPBE": 285.41, "PBEsol": 285.35}, "shifts": [{"from": "free Zr(NMe2)4's C bonded to 3 H and N (the mean of 8 such atoms, at 290.89 eV in r²SCAN, which lie from 290.81 to 290.98)", "eV": {"r²SCAN": -0.36, "RPBE": -0.54, "PBEsol": -0.35}, "initial-state_part_in_r²SCAN_eV": 2.05, "final-state_part_in_r²SCAN_eV": -2.41}], "in_r²SCAN": {"bader_charge_without_and_with_the_hole_e": [0.29, -0.8], "species'_gain_of_bader_electrons_with_the_hole": 0.6, "range_of_the_like_atoms'_initial-state_shifts_from_this_one_eV": [-0.37, 0.16], "correction_for_the_hole's_images_already_included_eV": -0.01}}, {"line": "N 1s", "atom": "N4", "which_is": "N in Zr(NMe2)4, bonded to 2 C and Zr", "atoms_like_it_with_itself": 1, "bond_lengths_ang": {"C": [1.44, 1.45], "Zr": [2.11]}, "height_over_the_clean_face's_outermost_heavy_atom_ang": 4.6, "doubt": "With a hole in every cell the work function is under 2 eV, so the species probably draws too many electrons. In one such test, putting the holes twice as far apart cut those by 30%, and the line by 0.11 eV. The hole draws much of an electron from the slab, although it lies over 4 Å above the surface. That state may be weak in a spectrum, whose main line would then lie higher.", "binding_energy_eV": {"r²SCAN": 397.91, "RPBE": 397.87, "PBEsol": 398.01}, "shifts": [{"from": "free Zr(NMe2)4's N bonded to 2 C and Zr", "eV": {"r²SCAN": 0.12, "RPBE": -0.05, "PBEsol": 0.17}, "initial-state_part_in_r²SCAN_eV": 1.72, "final-state_part_in_r²SCAN_eV": -1.6}], "in_r²SCAN": {"bader_charge_without_and_with_the_hole_e": [-1.3, -1.19], "species'_gain_of_bader_electrons_with_the_hole": 0.75, "correction_for_the_hole's_images_already_included_eV": -0.16}}, {"line": "Ru 3d5/2", "atom": "Ru5", "which_is": "surface Ru bonded to 9 Ru, and to N and Zr of the species", "atoms_like_it_with_itself": 1, "bond_lengths_ang": {"Ru": "2.63 to 2.88", "species N": [2.23], "species Zr": [2.86]}, "height_over_the_clean_face's_outermost_heavy_atom_ang": 0.2, "binding_energy_eV": {"r²SCAN": 279.77, "RPBE": 279.78, "PBEsol": 279.79}, "shifts": [{"from": "the substrate's own line", "eV": {"r²SCAN": -0.23, "RPBE": -0.22, "PBEsol": -0.2}, "initial-state_part_in_r²SCAN_eV": -0.25, "final-state_part_in_r²SCAN_eV": 0.02}], "in_r²SCAN": {"bader_charge_without_and_with_the_hole_e": [-0.04, -0.3], "correction_for_the_hole's_images_already_included_eV": 0.0}}, {"line": "Ru 3d5/2", "atom": "Ru6", "which_is": "surface Ru bonded to 9 Ru, and to N of the species", "atoms_like_it_with_itself": 2, "bond_lengths_ang": {"Ru": "2.63 to 2.89", "species N": [2.22]}, "height_over_the_clean_face's_outermost_heavy_atom_ang": 0.1, "binding_energy_eV": {"r²SCAN": 279.78, "RPBE": 279.79, "PBEsol": 279.81}, "shifts": [{"from": "the substrate's own line", "eV": {"r²SCAN": -0.21, "RPBE": -0.2, "PBEsol": -0.18}, "initial-state_part_in_r²SCAN_eV": -0.22, "final-state_part_in_r²SCAN_eV": 0.01}], "in_r²SCAN": {"bader_charge_without_and_with_the_hole_e": [-0.01, -0.27], "correction_for_the_hole's_images_already_included_eV": 0.0}}], "agreement_of_the_functionals": {"shifts_whose_sign_they_agree_on": 4, "shifts_whose_sign_they_disagree_on": 0, "other_shifts_within_0.1_eV_of_zero_in_one_or_more": 2, "their_mean_span": "0.16 eV, or 49% of the shifts' mean size"}, "clean_face's_top_atoms'_binding_energies_in_r²SCAN_eV": ["Ru bonded to 9 Ru, 0.0 Å deep: 279.65", "Ru bonded to 12 Ru, 2.0 Å deep: 280.16"], "structure": {"about": "In Å, with z along the outward normal. The atoms with lines are numbered, and the rest of the species and the slab's nearest atoms follow.", "cell_ang": [[10.788, 0.0, 0.0], [-5.394, 9.343, 0.0], [0.0, 0.0, 23.0]], "atoms": ["Zr1 0.00 0.00 0.00", "N2 -0.04 2.15 -0.20", "C3 1.15 2.84 0.32", "N4 0.10 -0.06 2.11", "Ru5 1.41 -0.81 -2.35", "Ru6 -0.02 1.69 -2.37", "C 3.11 -0.44 0.22", "N 1.87 -1.08 -0.19", "C 1.95 -2.48 0.21", "H 3.31 -0.60 1.29", "H 3.99 -0.88 -0.32", "H 3.11 0.63 0.01", "H 2.78 -3.01 -0.34", "H 1.03 -3.02 0.01", "H 2.20 -2.58 1.27", "C -1.20 2.93 0.23", "H -1.22 3.92 -0.29", "H -2.14 2.42 0.00", "H -1.15 3.15 1.30", "H 2.07 2.31 0.07", "H 1.08 2.95 1.41", "H 1.24 3.85 -0.12", "C -1.87 -2.42 0.32", "N -1.88 -1.05 -0.20", "C -3.13 -0.44 0.23", "H -0.95 -2.94 0.07", "H -2.70 -3.01 -0.11", "H -2.00 -2.41 1.41", "H -3.17 0.63 0.00", "H -4.00 -0.91 -0.29", "H -3.30 -0.59 1.30", "C -1.02 0.59 2.76", "C 0.99 -0.59 3.11", "H -1.72 1.00 2.03", "H -1.59 -0.11 3.40", "H -0.69 1.42 3.40", "H 1.85 -1.09 2.66", "H 1.38 0.20 3.77", "H 0.49 -1.32 3.76", "Ru 2.67 -3.11 -2.54", "Ru -1.47 -0.82 -2.37", "Ru 4.03 -0.76 -2.54", "Ru -1.39 3.93 -2.54", "Ru -4.09 -0.76 -2.54", "Ru 1.33 3.94 -2.54", "Ru -2.74 -3.12 -2.54", "Ru 1.32 2.34 -4.57", "Ru -1.37 2.34 -4.57", "Ru 1.31 -2.31 -4.56", "Ru 2.65 0.02 -4.57", "Ru -0.03 0.02 -4.52", "Ru 2.69 1.60 -2.54", "Ru -0.04 -3.13 -2.54", "Ru -2.75 1.59 -2.54", "Ru -5.42 -3.10 -2.54", "Ru -4.10 3.90 -2.54", "Ru -5.42 1.60 -2.54"]}, "run_times": ["the ground state of a slab in VASP, in PBEsol and then RPBE and then r²SCAN (101 atoms): 2,153 s on 16 vCPUs (AMD EPYC).", "a core hole of a slab in VASP, in PBEsol and then RPBE and then r²SCAN, 6 runs (101 atoms): 2,071 to 5,246 s each on 16 vCPUs (AMD EPYC, Intel Xeon)."]}